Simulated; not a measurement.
{"formula": "Na2S", "space_group": "Fm-3m", "property": "lattice thermal conductivity", "of": {"temperature_K": 300}, "method": {"name": "the phonons' Boltzmann equation with three-phonon, four-phonon and isotope scattering, and wave-like tunnelling between branches, on forces from r²SCAN", "program": "The DFT code, phono3py 4.13 and FourPhonon 1.3, with our own scripts for the force constants", "known_error": "In our test of r²SCAN near 300 K on 44 crystals that are bonded in three dimensions, it lay typically 13% above single crystals' measured values and 50% above polycrystals', and one in ten was off by a factor of 2."}, "notes": ["The conductivity is a mean over directions, for the perfect lattice as it is at 0 K, whether or not that survives to this temperature.", "The force constants were fitted to the forces in 70 randomly displaced supercells, with Born charges found by perturbation theory with r²SCAN.", "The strongest bonds set the cubic forces' share, which says little of a loosely held atom.", "The carriers' medians are weighted by the heat that each mode carries, and that of the free path needn't be the product of the other two. These medians follow whichever modes still carry the heat, so more scattering can raise them.", "Branches are counted from the lowest at each wavevector.", "The phonons' mesh has 4,913 wavevectors, and a listed mode's share of the heat is that of all its equivalent wavevectors together. The modes nearest Γ also stand for the longer waves that the mesh misses, so their shares, and those of the lowest frequencies, depend on the mesh. The four-phonon rates are sampled at random, so the lifetime and share of a mode that is scattered mostly that way can be far off.", "Tunnelling between branches is in the conductivity, and is left out of the shares of the heat and of the medians.", "Wavevectors q are in the reciprocal axes of the conventional cell.", "The remaining notes are on the crystal's structure and ground state.", "The gap in r²SCAN is typically 20 to 30% too narrow, by our tests."], "caution": "The crystal's structure or ground state is in some doubt; see the notes after the results.", "values": {"conductivity_W_per_m_K": 7.0, "isotopically_pure_conductivity_W_per_m_K": 7.0, "conductivity_in_100_nm_grains_W_per_m_K": 5.2, "frequency_below_which_heat_is_carried_in_100_nm_grains_cm-1": {"50%": 114, "90%": 182}, "percent_of_heat_by_the_lowest_three_branches_in_100_nm_grains": 73, "lattice_thermal_diffusivity_mm2_per_s": 4.2, "isochoric_heat_capacity_MJ_per_m3_K": 1.69, "heat_carriers": {"median_free_path_nm": 17, "median_speed_km_per_s": 3.1, "median_lifetime_ps": 4.9, "percent_of_heat_capacity_that_carries_half_the_heat": 3.8}, "frequency_below_which_heat_is_carried_cm-1": {"50%": 95, "90%": 179}, "percent_of_heat_by_frequency_cm-1": {"0 to 20": 10, "20 to 40": 11, "40 to 60": 12, "60 to 80": 8, "80 to 100": 10, "100 to 120": 12, "120 to 140": 9, "140 to 160": 8, "160 to 180": 9, "180 to 200": 7, "over 200": 3}, "percent_of_heat_by_branch": {"1": 17, "2": 34, "3": 28, "4": 7, "5": 7, "6": 5, "7 to 9": 2}, "modes_that_carry_the_most_heat": [{"branch": 2, "at": "q = (1/17, 1/17, 1/17)", "equivalent_wavevectors": 8, "frequency_cm-1": 17, "speed_km_per_s": 3.2, "lifetime_ps": 150, "percent_of_heat": 4.0}, {"branch": 1, "at": "q = (1/17, 1/17, 1/17)", "equivalent_wavevectors": 8, "frequency_cm-1": 17, "speed_km_per_s": 3.2, "lifetime_ps": 150, "percent_of_heat": 4.0}, {"branch": 2, "at": "q = (2/17, 2/17, 0)", "equivalent_wavevectors": 12, "frequency_cm-1": 28, "speed_km_per_s": 3.3, "lifetime_ps": 90, "percent_of_heat": 2.9}, {"branch": 3, "at": "q = (2/17, 0, 0)", "equivalent_wavevectors": 6, "frequency_cm-1": 33, "speed_km_per_s": 5.5, "lifetime_ps": 46, "percent_of_heat": 2.5}, {"branch": 3, "at": "q = (1/17, 1/17, 1/17)", "equivalent_wavevectors": 8, "frequency_cm-1": 28, "speed_km_per_s": 5.4, "lifetime_ps": 26, "percent_of_heat": 2.0}, {"branch": 2, "at": "q = (3/17, 3/17, 1/17)", "equivalent_wavevectors": 24, "frequency_cm-1": 43, "speed_km_per_s": 3.1, "lifetime_ps": 38, "percent_of_heat": 1.8}, {"branch": 3, "at": "q = (3/17, 1/17, 1/17)", "equivalent_wavevectors": 24, "frequency_cm-1": 55, "speed_km_per_s": 5.3, "lifetime_ps": 11, "percent_of_heat": 1.7}, {"branch": 2, "at": "q = (3/17, 1/17, 1/17)", "equivalent_wavevectors": 24, "frequency_cm-1": 32, "speed_km_per_s": 3.2, "lifetime_ps": 21, "percent_of_heat": 1.2}], "heat_capacity_weighted_anharmonic_linewidth_percent_of_frequency": 2.4, "cubic_forces_at_classical_thermal_displacements_percent_of_harmonic": 26, "four_phonon_percent_of_heat_carrying_phonons_scattering": 17, "tunnelling_percent_of_conductivity": 2}, "structure": {"cell": {"a": 6.509}, "sites": [["Na", "8c", 0.25, 0.25, 0.25], ["S", "4a", 0, 0, 0]], "relaxed_in": "r²SCAN", "starting_structure": "a measured one from the Crystallography Open Database"}, "ground_state": {"method": "r²SCAN", "program": "dft", "energy_above_hull_meV_per_atom": 0, "magnetic_order": "none"}, "notes_on_the_results": {"notes": ["The conductivity would be 27% higher without four-phonon scattering, and 2% lower in the relaxation-time approximation.", "Our own correction for the longest sound waves, which phono3py's mesh samples poorly, gives 7% of the conductivity.", "The grains' walls are taken to scatter every phonon. The conductivity in grains includes 0.16 W/(m K) of tunnelling, which was calculated again with the walls' scattering added to the modes' widths.", "By the fitted force constants, the lowest optical mode at Γ is 193 cm⁻¹, with 100% of its kinetic energy on Na; and the lowest mode of the waves that double the cell, at L, is 101 cm⁻¹, moving the atoms mostly across the wavevector, with 52% of its kinetic energy on Na and 48% on S. A mode can be low because its atoms are heavy, so these shares needn't show which atom is held most loosely.", "A separate calculation of its harmonic spectrum, by frozen waves, found no imaginary mode at its own wavevectors.", "The remaining notes are on the crystal's structure and ground state.", "Learned potentials relaxed some other structures of this formula and put them higher, and DFT didn't calculate them, so one may still be lower."]}, "run_times": {"this_property": ["Drawing of randomly displaced supercells: 1 s on 4 vCPUs (AMD EPYC).", "r²SCAN single point, 68 runs: from 7 s (24 atoms, 2×2×2 k-mesh) to 20 s (30 atoms, 12 k-points) on 4 vCPUs (AMD EPYC), summing to 13 min.", "r²SCAN single point, 6 runs (30 atoms): from 6 s (16 k-points) to 11 s (3×3×3 k-mesh) on 16 vCPUs (AMD EPYC), summing to 50 s.", "r²SCAN DFPT permittivity and Born charges with their ground state (3 atoms, 5×5×5 k-mesh, further k-points of its own for the field's response): 9 s on 4 vCPUs (AMD EPYC).", "phono3py and FourPhonon, phonon Boltzmann transport with three-phonon scattering and randomly sampled four-phonon processes, after a fit of force constants to given forces (3 atoms, 4,913 three-phonon q-points): 95 s on 16 vCPUs (AMD EPYC).", "Together these used 92 vCPU-minutes."]}}